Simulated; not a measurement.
{"formula": "Mg2AlO2(BO3)", "space_group": "Pbam", "property": "electric field gradients and quadrupole couplings", "method": {"name": "r²SCAN", "program": "dft", "known_error": "In our tests on 74 crystals, 83 quadrupole couplings of various elements lay typically 10% from the measured ones, and within 25% four times in five, though small ones can be far off."}, "notes": ["The gradients are for atoms at rest. Vzz is the tensor's principal value of largest size. A coupling is the size of eQVzz/h, for the isotope's tabulated quadrupole moment Q (Stone, IAEA, INDC(NDS)-0833, 2021). A site's number counts its element's sites in the structure's order.", "The remaining notes are on the crystal's structure and ground state.", "The gap in r²SCAN is typically 20 to 30% too narrow, by our tests."], "caution": "Some of these results are doubtful; see the notes after them.", "values": {"sites": {"Mg1": {"Vzz_1e21_V_per_m2": -1.95, "asymmetry": 0.26, "isotope": "25Mg", "quadrupole_coupling_size_MHz": 9.4, "highest_NQR_line_MHz": 2.78}, "Mg2": {"Vzz_1e21_V_per_m2": -0.62, "asymmetry": 0.77, "isotope": "25Mg", "quadrupole_coupling_size_MHz": 3.0, "highest_NQR_line_MHz": 0.823}, "Mg3": {"Vzz_1e21_V_per_m2": -1.75, "asymmetry": 0.27, "isotope": "25Mg", "quadrupole_coupling_size_MHz": 8.41, "highest_NQR_line_MHz": 2.49}, "Al": {"Vzz_1e21_V_per_m2": 2.37, "asymmetry": 0.68, "Vzz_axis": "towards a neighbouring O", "isotope": "27Al", "quadrupole_coupling_size_MHz": 8.4, "highest_NQR_line_MHz": 2.34}, "B": {"Vzz_1e21_V_per_m2": 2.73, "asymmetry": 0.1, "isotope": "11B", "quadrupole_coupling_size_MHz": 2.68, "highest_NQR_line_MHz": 1.34}, "O1": {"Vzz_1e21_V_per_m2": 3.08, "asymmetry": 0.6, "isotope": "17O", "quadrupole_coupling_size_MHz": 1.9, "highest_NQR_line_MHz": 0.539}, "O2": {"Vzz_1e21_V_per_m2": 4.72, "asymmetry": 0.75, "isotope": "17O", "quadrupole_coupling_size_MHz": 2.92, "highest_NQR_line_MHz": 0.804}, "O3": {"Vzz_1e21_V_per_m2": 6.41, "asymmetry": 0.82, "isotope": "17O", "quadrupole_coupling_size_MHz": 3.97, "highest_NQR_line_MHz": 1.08}, "O4": {"Vzz_1e21_V_per_m2": 6.67, "asymmetry": 0.28, "isotope": "17O", "quadrupole_coupling_size_MHz": 4.13, "highest_NQR_line_MHz": 1.22}, "O5": {"Vzz_1e21_V_per_m2": 6.03, "asymmetry": 0.25, "isotope": "17O", "quadrupole_coupling_size_MHz": 3.73, "highest_NQR_line_MHz": 1.11}}}, "structure": {"cell": {"a": 9.192, "b": 12.071, "c": 2.899}, "sites": [["Mg", "2a", 0, 0, 0], ["Mg", "2d", 0, 0.5, 0.5], ["Mg", "4g", 0.0014, 0.2794, 0], ["Al", "4h", 0.2392, 0.8857, 0.5], ["B", "4h", 0.2316, 0.14, 0.5], ["O", "4g", 0.1149, 0.8573, 0], ["O", "4g", 0.1261, 0.4232, 0], ["O", "4h", 0.12, 0.6418, 0.5], ["O", "4h", 0.1545, 0.0412, 0.5], ["O", "4h", 0.1574, 0.24, 0.5]], "relaxed_in": "r²SCAN", "starting_structure": "a guess, made by putting other elements into another crystal's structure, and relaxing or resizing it with learned potentials"}, "ground_state": {"method": "r²SCAN", "program": "dft", "energy_above_hull_meV_per_atom": 3, "magnetic_order": "none"}, "notes_on_the_results": {"notes": ["By Löwdin's projections, Al's p orbital along the axis of Vzz holds 0.43 electrons, and the two across it 0.45 each on average. These counts move charge from anions to cations, so they compare only between sites with like neighbours, and to about 0.03 electron. In our tests an imbalance of under 0.2 electron followed the gradient poorly.", "Where the asymmetry is near 1, Vzz's sign and axis say little."]}, "run_times": {"this_property": ["r²SCAN single point with electric field gradients (36 atoms, 120 k-points): 10 s on 16 vCPUs (AMD EPYC).", "r²SCAN single point (36 atoms, 120 k-points): 13 s on 16 vCPUs (AMD EPYC).", "Together these used 6.1 vCPU-minutes."]}}